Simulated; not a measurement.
{"formula": "In(NO3)3", "space_group": "Cc", "property": "lattice thermal conductivity", "of": {"temperature_K": 300}, "method": {"name": "the phonons' Boltzmann equation with three-phonon, four-phonon and isotope scattering, and wave-like tunnelling between branches, on forces from r²SCAN", "program": "The DFT code, phono3py 4.13 and FourPhonon 1.3, with our own scripts for the force constants", "known_error": "In our tests near 300 K, some in PBEsol, crystals that were too anharmonic for this method or had imaginary modes came out at 0.3 to 4 times the measured value."}, "notes": ["The crystal is taken as perfectly ordered, and any mixing of its elements on one kind of site, as in a solid solution, would usually lower the conductivity, and greatly if their masses differ widely.", "An element's sites are numbered in the order in which the structure lists them.", "Wavevectors q are in the reciprocal axes of the conventional cell.", "The remaining notes are on the crystal's structure and ground state.", "The gap in r²SCAN is typically 20 to 30% too narrow, by our tests."], "caution": "Some of these results are doubtful; see the notes after them.", "values": {"conductivity_W_per_m_K": null}, "structure": {"cell": {"a": 13.713, "b": 7.641, "c": 8.842, "beta": 122.23}, "sites": [["In", "4a", 0, 0.2292, 0], ["N", "4a", 0.0294, 0.4918, 0.7616], ["N", "4a", 0.2309, 0.162, 0.1845], ["N", "4a", 0.4321, 0.4388, 0.6996], ["O", "4a", 0.0424, 0.3321, 0.8116], ["O", "4a", 0.0559, 0.3864, 0.3635], ["O", "4a", 0.1615, 0.0593, 0.0649], ["O", "4a", 0.1908, 0.2958, 0.2156], ["O", "4a", 0.3361, 0.1312, 0.2678], ["O", "4a", 0.3648, 0.3312, 0.5858], ["O", "4a", 0.4074, 0.5103, 0.8023], ["O", "4a", 0.4879, 0.0118, 0.5952], ["O", "4a", 0.5246, 0.4723, 0.7075]], "relaxed_in": "r²SCAN", "starting_structure": "a calculated one from the Alexandria database"}, "ground_state": {"method": "r²SCAN", "program": "dft", "energy_above_hull_meV_per_atom": 0, "magnetic_order": "none"}, "notes_on_the_results": {"notes": ["The conductivity isn't settled, since at 300 K the calculated widths of its phonons are on average 41.8% of their frequencies, counting none as over 100%, and we trust this perturbation theory only up to 8%. Without four-phonon scattering, whose calculated rates are unsure once they are so high, the mean width would be 10.3%. The fitted force constants give no imaginary phonon.", "The solution itself came to 0.65 W/(m K), as a mean over directions. That and the figures below may be far off, and count as no values. In our tests, crystals that were too anharmonic mostly came out at 0.4 to 0.9 times their measured conductivities, but CuI at 4 times. The force constants were fitted to the forces in 142 randomly displaced supercells, with Born charges found by perturbation theory with r²SCAN.", "By direction, the solution came to 0.60 W/(m K) along a, 0.67 along b and 0.65 along c, and its principal values are 0.60, 0.67 and 0.69. The lowest lies 10° from a.", "The heat capacity is 1.68 MJ/(m³ K). In displacements as large as classical thermal motion's, the cubic forces are 12% of the harmonic ones. The strongest bonds set that figure, which says little of a loosely held atom. Over all the modes, most of which carry little heat, the phonons' widths are on average 41.8% of their frequencies, and would be 10.3% without four-phonon scattering. Four-phonon collisions make 63% of the scattering of those that carry the heat.", "Half of the heat is carried by phonons below 27 cm⁻¹, and nine tenths below 210, in a spectrum that reaches 1546 and whose widest gap runs from 365 to 710. Half is carried by free paths of over 1.8 nm, in modes that hold 0.56% of the heat capacity. Half is carried by phonons that are faster than 2.0 km/s, and half by those that live longer than 0.86 ps. These medians follow whichever modes still carry the heat, so more scattering can raise them.", "By frequency, in steps of 50 cm⁻¹ from zero, the shares of the heat are 80, 4, 2, 3, 3, 2 and 3%, with 3% above 350. By branch, counted from the lowest at each wavevector, the first 6 carry 38, 27, 15, 1, 1 and 1%, and the other 72 together 18%.", "These are the 8 modes with the largest shares of the heat on this mesh of 210 wavevectors, each with its number of equivalent wavevectors, its frequency, speed and lifetime, and their joint share: branch 1 at q = (1/3, 0, −1/5), ×2, 15 cm⁻¹, 2.8 km/s, 3.3 ps, 6.4%; branch 1 at q = (0, 1/7, 1/5), ×4, 16 cm⁻¹, 2.0 km/s, 2.9 ps, 4.5%; branch 2 at q = (0, 1/7, 1/5), ×4, 25 cm⁻¹, 2.3 km/s, 1.7 ps, 3.6%; branch 1 at q = (0, 1/7, 0), ×2, 9 cm⁻¹, 1.6 km/s, 7.9 ps, 3.4%; branch 2 at q = (1/3, 0, −1/5), ×2, 22 cm⁻¹, 2.6 km/s, 2.0 ps, 3.3%; branch 1 at q = (0, 0, 1/5), ×2, 19 cm⁻¹, 2.2 km/s, 2.6 ps, 3.3%; branch 1 at q = (1/3, 0, 0), ×2, 12 cm⁻¹, 1.4 km/s, 6.5 ps, 3.1%; branch 2 at q = (1/3, 1/7, −1/5), ×4, 20 cm⁻¹, 2.1 km/s, 1.8 ps, 3.1%. The modes nearest Γ also stand for the longer waves that the mesh misses, so their shares, and those of the lowest frequencies, depend on the mesh. The four-phonon rates are sampled at random, so the lifetime and share of a mode that is scattered mostly that way can be far off.", "It would be 29% higher without four-phonon scattering, the same with one isotope of each element, and the same by relaxation times. Tunnelling between modes gives 88% of it, or 0.57 W/(m K), which is left out of the shares of the heat above. Our own correction for the longest sound waves, which phono3py's mesh samples poorly, gives 3% of the conductivity. In grains of 100 nm, whose walls scatter every phonon, it is 0.65 W/(m K), or 100% as much. That includes 0.57 W/(m K) of tunnelling, which was calculated again with the walls' scattering added to the modes' widths. Of the heat in those grains, tunnelling aside, half is carried below 28 cm⁻¹ and nine tenths below 215, and the lowest three branches carry 79%. With tunnelling, the conductivity within such a grain is 0.60 W/(m K) along a, 0.67 along b and 0.65 along c. Tunnelling isn't calculated again for the mean values without four-phonon scattering and with one isotope of each element, but is held at 0.57 W/(m K).", "By the fitted force constants, the lowest optical mode at Γ is 41 cm⁻¹, with 80% of its kinetic energy on O (20% on O2 and 19% on O1) and 19% on N (11% on N1); and the lowest mode of the waves that double the cell, at q = (1/2, 1/2, 1/2), is 29 cm⁻¹, with 46% of its kinetic energy on In, 44% on O and 11% on N. Under 40 cm⁻¹ the fit can be off by tens of cm⁻¹, and can hide a weak instability. A mode can be low because its atoms are heavy, so these shares needn't show which atom is held most loosely.", "At 300 K its phonons are strongly damped. Heat then also shifts their frequencies, which is left out, and can change the value by a third or more. The widths and the four-phonon share may be too high, and the conductivity too low, since the crystal has stiff bonds, with phonons up to 1546 cm⁻¹, and where such bonds swing, as in a molecular ion, this method can overstate four-phonon scattering.", "A separate calculation of its harmonic spectrum, by frozen waves, found no imaginary mode at its own wavevectors.", "The remaining notes are on the crystal's structure and ground state.", "The crystal's relaxation moved far from the starting structure."]}, "run_times": {"this_property": ["Drawing of randomly displaced supercells: 4 s on 4 vCPUs (AMD EPYC).", "r²SCAN single point, 136 runs: from 4 s (130 atoms, 1 k-point) to 40 s (130 atoms, 4 k-points) on 16 vCPUs, summing to 31 min.", "r²SCAN single point, 10 runs: from 15 s to 29 s (both of those: 78 atoms, 2 k-points) on 4 vCPUs (Intel Xeon), summing to 4.3 min.", "r²SCAN DFPT permittivity and Born charges with their ground state (26 atoms, 3×3×3 k-mesh, further k-points of its own for the field's response): 27 s on 16 vCPUs (Intel Xeon).", "phono3py and FourPhonon, phonon Boltzmann transport with three-phonon scattering and randomly sampled four-phonon processes, after a fit of force constants to given forces (26 atoms, 210 three-phonon q-points): 18 min on 16 vCPUs (Intel Xeon).", "Together these used 13 vCPU-hours."]}}